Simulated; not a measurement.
{"formula": "Y2O2Te", "space_group": "I4/mmm", "property": "point defect", "of": {"defect": "interstitial Y"}, "method": {"name": "HSE06 supercell at one k-point, with the atoms held where r²SCAN left them after a search in PBEsol, and corrected for its size", "program": "VASP 6.6.1, with our DFT code for the band gap and the permittivities, and pydefect 0.10.1 for the correction"}, "notes": ["Charges from +3 to +1 were calculated, in a supercell of 60 atoms whose images lie 11.1 Å apart. There, at one mean-value k-point, away from Γ, VASP relaxed eight defect structures with PBEsol, and then, with r²SCAN, the best at each charge that the defect held. A relaxation stops, often at its first step in the second functional, once it is predicted to gain under 4 meV more in the first or 8 meV in the second, and that gain is counted. One that runs out of steps may have up to 50 meV left. The size correction (after Kumagai and Oba) uses a static permittivity of 14 to 28 by axis.", "Each charge's spin was chosen at a k-point that splits degenerate levels, and in PBEsol unless another came close there, so a higher one may be the true one. Only its likeliest places were calculated, so a lower one may have been missed. Only the nearest neighbours are listed, so longer bonds may be left out.", "The remaining notes are on the crystal's structure and ground state.", "The gap in r²SCAN is typically 20 to 30% too narrow, by our tests."], "caution": "Some of these results are doubtful; see the notes after them.", "values": {"host_band_gap_eV": 1.65, "stable_charges": [3, 2, 1, 0], "further_charges_may_be_stable": true, "transition_levels": [{"charges": "+3/+2", "above_valence_band_eV": 0.78, "below_conduction_band_eV": 0.87}, {"charges": "+2/+1", "above_valence_band_eV": 1.25, "below_conduction_band_eV": 0.41}, {"charges": "+1/0", "above_valence_band_eV": null, "below_conduction_band_eV": null}]}, "structure": {"cell": {"a": 3.924, "c": 12.464}, "sites": [["Y", "4e", 0, 0, 0.3367], ["O", "4d", 0, 0.5, 0.25], ["Te", "2a", 0, 0, 0]], "relaxed_in": "r²SCAN", "starting_structure": "a calculated one from the Materials Project"}, "ground_state": {"method": "r²SCAN", "program": "our DFT code", "energy_above_hull_meV_per_atom": 0, "magnetic_order": "none"}, "notes_on_the_results": {"notes": ["VASP then ran HSE06 on three of the defect's structures and on the perfect cell, with the atoms held. Those are the states that were stable in r²SCAN or might become so, and the hybrid hasn't tested any other charge. The valence-band top is the perfect cell's highest level, moved by r²SCAN's step from its k-point to the true top, and the gap of 1.7 eV is HSE06's by our DFT code. These values leave out spin–orbit coupling, which narrows the ground state's gap by 0.02 eV.", "As the Fermi level rises through the gap, the defect's charge goes from +3 to +2, then +1, then 0. (+3/+2) lies 0.78 eV above the valence-band top and 0.87 eV below the conduction-band bottom. (+2/+1) lies 1.25 eV above the valence-band top and 0.41 eV below the conduction-band bottom. (+1/0) isn't settled: at a charge of 0, its electron might trap itself in so polar a crystal, and no distortion that would trap it was calculated. It isn't known whether the defect can turn negative.", "Counting from the valence-band top, the study from r²SCAN's energies, in the same gap, has (+3/+2) at 0.76 eV; (+2/+1) at 1.44 eV; (+1/0) not settled.", "At a charge of +3, it has 4 O at 2.13 to 2.17 Å and 1 Te at 2.72 Å. At a charge of +2, with one unpaired electron and 57% of the atoms' spin on one Y, it has 4 O at 2.14 Å and 1 Te at 2.74 Å, and one Y atom has moved 0.8 Å away from it. At a charge of +1, it has 4 Te at 2.92 to 2.95 Å and 2 Y at 2.94 Å, and 2 Y atoms have moved 0.9 Å away from it."], "on_the_method": {"known_error": "This sort of defect wasn't checked systematically, but donors' levels deeper than 0.1 eV were 0.3 eV from measured ones on average, and anion vacancies' 0.5 eV."}}, "run_times": {"this_property": ["Our DFT code, r²SCAN single point (5 atoms, 100 k-points): 4 s on 4 vCPUs (AMD EPYC).", "Our DFT code, HSE06 single point with band energies (5 atoms, 147 k-points, bands at 4 k-points): 6.1 min on 16 vCPUs (AMD EPYC).", "Our DFT code, r²SCAN single point with band energies (5 atoms, 243 k-points, bands at 4 k-points): 5 s on 4 vCPUs (AMD EPYC).", "Our DFT code, r²SCAN DFPT Γ-point phonons, permittivity and Born charges with their ground state (5 atoms, 147 k-points, further k-points of its own for the field's response): 34 s on 4 vCPUs (AMD EPYC).", "pydefect, finite-size charge corrections, 14 runs: 2 to 7 s each on 4 vCPUs, summing to 37 s.", "Its runs, timed or not, include those on the perfect crystal, and the semilocal search for the defect's structures."]}}